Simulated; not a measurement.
{"formula": "SrYAgBr6", "space_group": "P-31c", "property": "electric field gradients and quadrupole couplings", "method": {"name": "r²SCAN+rVV10", "program": "dft", "known_error": "In our tests on 74 crystals, 83 quadrupole couplings of various elements lay typically 10% from the measured ones, and within 25% four times in five, though small ones can be far off."}, "notes": ["The gradients are for atoms at rest. Vzz is the tensor's principal value of largest size. A coupling is the size of eQVzz/h, for the isotope's tabulated quadrupole moment Q (Stone, IAEA, INDC(NDS)-0833, 2021).", "The remaining notes are on the crystal's structure and ground state.", "r²SCAN+rVV10 puts Cu's and Ag's filled d levels too high, so such a compound's gap is typically 1 to 2 eV too narrow, and can close."], "values": {"sites": {"Ag": {"Vzz_1e21_V_per_m2": 0.069, "asymmetry": 0.0}, "Sr": {"Vzz_1e21_V_per_m2": 0.112, "asymmetry": 0.0, "isotope": "87Sr", "quadrupole_coupling_size_MHz": 0.829, "highest_NQR_line_MHz": 0.138}, "Y": {"Vzz_1e21_V_per_m2": -0.48, "asymmetry": 0.0}, "Br": {"Vzz_1e21_V_per_m2": -11.1, "asymmetry": 0.52, "Vzz_axis": "at 84° to its shortest bond (to Y)", "isotope": "79Br", "quadrupole_coupling_size_MHz": 82.6, "highest_NQR_line_MHz": 43.1}}}, "structure": {"cell": {"a": 7.145, "c": 13.263}, "sites": [["Ag", "2c", "1/3", "2/3", 0.25], ["Sr", "2b", 0, 0, 0], ["Y", "2d", "2/3", "1/3", 0.25], ["Br", "12i", 0.0067, 0.3562, 0.6279]], "relaxed_in": "r²SCAN+rVV10", "starting_structure": "a calculated one from the Alexandria database"}, "ground_state": {"method": "r²SCAN+rVV10", "program": "dft", "energy_above_hull_meV_per_atom": 32, "magnetic_order": "none"}, "notes_on_the_results": {"notes": ["By Löwdin's projections, Br's p orbital along the axis of Vzz holds 1.88 electrons, and the two across it 1.79 each on average. These counts move charge from anions to cations, so they compare only between sites with like neighbours, and to about 0.03 electron. In our tests an imbalance of under 0.2 electron followed the gradient poorly."]}, "run_times": {"this_property": ["r²SCAN+rVV10 single point with electric field gradients (18 atoms, 75 k-points): 5 s on 16 vCPUs (AMD EPYC).", "r²SCAN+rVV10 single point (18 atoms, 75 k-points): 13 s on 16 vCPUs (Intel Xeon).", "Together these used 4.8 vCPU-minutes."]}}